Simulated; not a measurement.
{"formula": "Mg14ZnCrO16", "space_group": "Pmmm", "property": "electronic permittivity and Born charges", "method": {"name": "HSE06 perturbation theory, with the ions held, on the structure from r²SCAN+U (U = 1 eV on Cr), in its magnetic order", "program": "dft", "known_error": "In our tests of HSE06 on 15 magnetic insulators, beside four in which it gave no value or didn't finish, the electronic permittivity was typically 6% from the measured one, and no crystal's mean error was much over 10%, except in two compounds of Eu, whose values were 20 and 51% too high."}, "notes": ["The indices and the reflectance, at normal incidence, hold well below the gap and above the vibrations, and the polarisability is by Clausius and Mossotti's relation. A single permittivity is a mean over directions, and the single index and the reflectance follow from the mean electronic permittivity. The principal indices are listed lowest first, and the birefringence is their spread.", "Tensors have x along a and y in the plane of a and b, and a Born tensor is that of the atom at its site's listed position, with a row for each direction of the field. An element's sites are numbered in the structure's order.", "The structure's stability wasn't tested in HSE06.", "The remaining notes are on the crystal's structure and ground state.", "In our tests on oxides, the gap in r²SCAN with a U missed measured ones by 0.5 eV on average, and was about as often too wide as too narrow.", "r²SCAN+U can choose the wrong magnetic order, or give one to a crystal that really has none."], "caution": "Some of these results are doubtful; see the notes after them.", "values": {"electronic_permittivity": 3.2, "refractive_index": 1.79, "principal_refractive_indices": [1.773, 1.795, 1.799], "birefringence": 0.026, "reflectance_below_the_gap": 0.08, "electronic_polarisability_Å3_per_formula_unit": 30.5, "electronic_permittivity_tensor": [[3.22, 0, 0], [0, 3.14, 0], [0, 0, 3.24]], "born_charges_e": [{"site": "Mg1", "mean": 2.02, "tensor": [[1.98, 0, 0], [0, 2.08, 0], [0, 0, 2.0]]}, {"site": "Mg2", "mean": 2.08, "tensor": [[2.01, 0, 0], [0, 2.23, 0], [0, 0, 2.0]]}, {"site": "Mg3", "mean": 2.02}, {"site": "Mg4", "mean": 2.01, "tensor": [[2.02, 0, 0], [0, 2.02, 0], [0, 0, 1.98]]}, {"site": "Mg5", "mean": 2.02, "tensor": [[2.0, 0, 0], [0, 2.06, 0], [0, 0, 2.01]]}, {"site": "Mg6", "mean": 2.0, "tensor": [[2.05, 0, 0], [0, 1.91, 0], [0, 0, 2.05]]}, {"site": "Mg7", "mean": 2.01, "tensor": [[1.99, 0, 0], [0, 2.02, 0.03], [0, 0.04, 2.03]]}, {"site": "Zn", "mean": 2.26, "tensor": [[2.33, 0, 0], [0, 2.14, 0], [0, 0, 2.32]]}, {"site": "Cr", "mean": 2.04, "tensor": [[2.13, 0, 0], [0, 2.02, 0], [0, 0, 1.97]]}, {"site": "O1", "mean": -2.03, "tensor": [[-2.01, 0, 0], [0, -2.09, 0], [0, 0, -2.0]]}, {"site": "O2", "mean": -2.03, "tensor": [[-1.98, 0, 0], [0, -2.11, 0], [0, 0, -2.0]]}, {"site": "O3", "mean": -2.12, "tensor": [[-2.47, 0, 0], [0, -1.84, 0], [0, 0, -2.04]]}, {"site": "O4", "mean": -2.02, "tensor": [[-2.64, 0, 0], [0, -1.63, 0], [0, 0, -1.79]]}, {"site": "O5", "mean": -2.07, "tensor": [[-1.98, 0, 0], [0, -2.21, 0], [0, 0, -2.02]]}, {"site": "O6", "mean": -2.01, "tensor": [[-1.83, 0, 0], [0, -2.34, 0], [0, 0, -1.86]]}, {"site": "O7", "mean": -2.04, "tensor": [[-2.0, 0, 0], [0, -2.1, 0], [0, 0, -2.01]]}, {"site": "O8", "mean": -2.08, "tensor": [[-1.96, 0, 0], [0, -1.82, 0], [0, 0, -2.47]]}, {"site": "O9", "mean": -1.99, "tensor": [[-1.99, 0, 0], [0, -1.99, -0.01], [0, -0.01, -2.0]]}]}, "structure": {"cell": {"a": 4.216, "b": 8.398, "c": 8.52}, "sites": [["Mg", "1a", 0, 0, 0], ["Mg", "1c", 0, 0, 0.5], ["Mg", "2o", 0.5, 0.2499, 0], ["Mg", "2p", 0.5, 0.25, 0.5], ["Mg", "2s", 0.5, 0, 0.2497], ["Mg", "2t", 0.5, 0.5, 0.2459], ["Mg", "4u", 0, 0.2507, 0.2472], ["Zn", "1e", 0, 0.5, 0], ["Cr", "1g", 0, 0.5, 0.5], ["O", "1b", 0.5, 0, 0], ["O", "1d", 0.5, 0, 0.5], ["O", "1f", 0.5, 0.5, 0], ["O", "1h", 0.5, 0.5, 0.5], ["O", "2m", 0, 0.2424, 0], ["O", "2n", 0, 0.2516, 0.5], ["O", "2q", 0, 0, 0.2523], ["O", "2r", 0, 0.5, 0.2383], ["O", "4v", 0.5, 0.2505, 0.2505]], "relaxed_in": "r²SCAN+U (U = 1 eV on Cr)", "starting_structure": "a calculated one from the Materials Project"}, "ground_state": {"method": "r²SCAN+U", "program": "dft", "energy_above_hull_meV_per_atom": 55, "magnetic_order": "ferromagnetic", "kind_of_order_is_decided_in_this_method": false}, "notes_on_the_results": {"notes": ["Where the gap without exact exchange is narrow or closed, as it is here, HSE06's electronic permittivity can be far off.", "The remaining notes are on the crystal's structure and ground state.", "The magnetic order is undecided, since the lowest states are too close to rank with confidence.", "The gap depends on the order: in r²SCAN+U and on the same k-points, another state, with opposed spins and no net moment, has a gap that is 0.15 eV wider."]}, "run_times": {"this_property": ["HSE06 single point (32 atoms, 24 k-points, spin-polarised): 4.7 min on 16 vCPUs (Intel Xeon).", "HSE06 DFPT permittivity and Born charges with their ground state (32 atoms, 24 k-points, further k-points of its own for the field's response, spin-polarised): 8.9 min on 32 vCPUs (Intel Xeon).", "Together these used 6.0 vCPU-hours."]}}